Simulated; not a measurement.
{"formula": "K2CoF6", "space_group": "Fm-3m", "property": "effective masses", "method": {"name": "r²SCAN+U without spin–orbit coupling or phonons, as the bare bands' conductivity masses, averaged over each edge's carriers at 300 K", "program": "The DFT code and BoltzTraP2 26.3.1"}, "notes": ["The distance to the next band is the least at one k-point, among the states within 0.1 eV of the edge.", "The masses are averaged over magnetic domains.", "A density-of-states mass is that of one band with both spins which would hold as many carriers.", "The moments are held in their order, which a real crystal may have lost at 300 K. Another order, even of nearly the same energy, can halve or double a heavy mass.", "Values are capped at 50 mₑ. A heavier mass is only rough, and the interpolation's noise can make it far too light.", "These masses can depend strongly on the U, and with the same U two codes differed by a quarter in one of our tests. Real carriers in such a crystal may hop as small polarons, which are left out.", "The remaining notes are on the crystal's structure and ground state.", "In our tests on five chlorides and bromides, the gap in r²SCAN with a U was up to 1.5 eV too narrow. We have tested no fluoride, whose gap may be several eV too narrow.", "r²SCAN+U can choose the wrong magnetic order, or give one to a crystal that really has none.", "With a U, an order of the d orbitals can distort a crystal far more than it really does."], "caution": "Some of these results are doubtful; see the notes after them.", "structure": {"cell": {"a": 8.063}, "sites": [["K", "8c", 0.25, 0.25, 0.25], ["Co", "4a", 0, 0, 0], ["F", "24e", 0.2216, 0, 0]], "relaxed_in": "r²SCAN+U (U = 2.3 eV on Co)", "starting_structure": "a calculated one from the Materials Project"}, "values": {"electron_mass_mₑ": "over 50", "electron_density_of_states_mass_mₑ": 17, "effective_density_of_conduction_states_at_300_K_per_cm3": 1.8e+21, "conduction_bottom_at": "Γ", "distance_to_the_next_conduction_band_of_its_spin_eV": 1.03, "distance_to_the_conduction_bottom_of_the_other_spin_eV": 0.38, "hole_mass_mₑ": 14, "hole_density_of_states_mass_mₑ": 12, "effective_density_of_valence_states_at_300_K_per_cm3": 9.9e+20, "valence_top_at": "X", "distance_to_the_next_valence_band_of_its_spin_eV": 0.01, "distance_to_the_valence_top_of_the_other_spin_eV": 0.43}, "ground_state": {"method": "r²SCAN+U", "program": "dft", "energy_above_hull_meV_per_atom": 0, "magnetic_order": "ferromagnetic", "kind_of_order_is_decided_in_this_method": false}, "notes_on_the_results": {"notes": ["Electrons, whose edge lies at Γ: 76 mₑ in all directions. Their density-of-states mass, that of one band with both spins which would hold as many carriers as all their valleys do, is 17.2 mₑ. At the edge's own wavevector, the next band of its spin lies 1.42 eV higher. Among the states within 0.1 eV of the edge, that vertical distance falls to about 1.03 eV. The other spin's edge lies about 0.38 eV higher.", "The remaining notes are on the crystal's structure and ground state.", "The crystal's relaxation began in space group I4/mmm with 9 atoms in the primitive cell, and ended within 0.03 Å of the higher symmetry of space group Fm-3m.", "The magnetic order is undecided, since the lowest states are too close to rank with confidence.", "The gap depends on the order: in r²SCAN+U and on the same k-points, another state, with opposed spins and no net moment, has a gap that is 0.07 eV wider."], "on_the_method": {"known_error": "We have no test on magnets or on bands as narrow as its electrons' and holes', whose masses depend strongly on the functional and the U, and whose real carriers often hop as small polarons."}}, "run_times": {"this_property": ["r²SCAN+U single point with band energies, 4 runs (9 atoms, 384 k-points, spin-polarised): from 9 s (bands at 113 k-points) to 25 s (bands at 320 k-points) on 16 vCPUs, summing to 69 s.", "BoltzTraP2, band interpolation and Boltzmann transport (9 atoms, 5 bands, 380 irreducible k-points): 7 s on 4 vCPUs (AMD EPYC).", "Together these used 19 vCPU-minutes."]}}